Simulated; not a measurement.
{"formula": "C16H15NO3", "space_group": "P-1", "property": "orbital make-up of the electronic states", "method": {"name": "r²SCAN+rVV10, with Löwdin's projections of the states", "program": "our DFT code", "known_error": "In our tests on 61 crystals, our DFT code and VASP agreed within 0.05 eV on a centre and 1 point on a share nine times in ten, but another choice of orbitals often changes a share by 10 to 60% of itself, and typically moves a centre by 0.1 eV, or by 0.3 for an early metal's d and 0.7 for a metal's p."}, "notes": ["Our DFT code projects the states on free atoms' orbitals, made orthogonal by Löwdin's method, and our own script averages over energy, so counts and shares are approximate.", "A shell's centre is the mean energy of the middle 80% of its filled states, over all its element's atoms, and its marks are the means around their 10% and 90% points. Its count includes its share of the bonds, so a formally empty shell has one too.", "Energies are from the valence-band top, and states are counted down to −12 eV. A shell may have gaps between its marks, so its centre is a mean and needn't be a level. Weight in a distant band can pull a mark far out, and the centre too.", "The shares of the highest filled and the lowest empty state are means over any states that are degenerate with them. Those within 0.3 eV can differ, since a flatter band nearby can outweigh that state.", "The rest of the states lies in shells that aren't named, such as most elements' outer s, or in no orbital, as between the atoms.", "The remaining notes are on the crystal's structure and ground state.", "In a crystal of molecules, the gap in r²SCAN+rVV10 was typically 35 to 45% narrower than by G₀W₀ in our tests."], "caution": "Some of these results are doubtful; see the notes after them.", "values": {"filled_shells": {"C 2p": {"electrons_per_atom": 2.8, "centre_eV": -5.3, "lower_mark_eV": -9.8, "upper_mark_eV": -1.5}, "H 1s": {"electrons_per_atom": 0.7, "centre_eV": -5.97, "lower_mark_eV": -10.1, "upper_mark_eV": -3.2}, "O 2p": {"electrons_per_atom": 4.3, "centre_eV": -4.81, "lower_mark_eV": -8.4, "upper_mark_eV": -1.9}, "N 2p": {"electrons_per_atom": 3.5, "centre_eV": -3.9, "lower_mark_eV": -9.0, "upper_mark_eV": -0.9}}, "shares_within_0.3_eV_of_the_valence_band_top_percent": {"C 2p": 65, "O 2p": 18, "N 2p": 11, "H 1s": 2, "the rest": 4}, "shares_within_0.3_eV_of_the_conduction_band_bottom_percent": {"C 2p": 69, "N 2p": 23, "O 2p": 3, "H 1s": 1, "the rest": 5}, "shares_of_the_highest_filled_state_percent": {"C 2p": 66, "O 2p": 17, "N 2p": 11, "H 1s": 2, "the rest": 4}, "shares_of_the_lowest_empty_state_percent": {"C 2p": 70, "N 2p": 22, "O 2p": 4, "H 1s": 1, "the rest": 4}}, "structure": {"cell": {"a": 8.843, "b": 8.097, "c": 10.167, "alpha": 81.59, "beta": 71.39, "gamma": 69.97}, "sites": [["C", "2i", 0.005, 0.3487, 0.2607], ["C", "2i", 0.0651, 0.1732, 0.2248], ["C", "2i", 0.1157, 0.4338, 0.2636], ["C", "2i", 0.1307, 0.1215, 0.5709], ["C", "2i", 0.179, 0.7675, 0.0184], ["C", "2i", 0.2365, 0.0829, 0.1931], ["C", "2i", 0.2889, 0.3446, 0.2293], ["C", "2i", 0.2759, 0.2013, 0.6989], ["C", "2i", 0.2797, 0.2419, 0.8265], ["C", "2i", 0.348, 0.1678, 0.1946], ["C", "2i", 0.4076, 0.6723, 0.8218], ["C", "2i", 0.3983, 0.3142, 0.8325], ["C", "2i", 0.4079, 0.4317, 0.2332], ["C", "2i", 0.4005, 0.2223, 0.5782], ["C", "2i", 0.4781, 0.7094, 0.4146], ["C", "2i", 0.4814, 0.6561, 0.2891], ["H", "2i", -0.0231, 0.1092, 0.2219], ["H", "2i", 0.0097, 0.1003, 0.5934], ["H", "2i", 0.07, 0.5695, 0.2925], ["H", "2i", 0.105, 0.6994, -0.0063], ["H", "2i", 0.1288, 0.5818, 0.7136], ["H", "2i", 0.1484, 0.9025, 0.9757], ["H", "2i", 0.131, 0.2394, 0.5032], ["H", "2i", 0.1583, 0.7633, 0.1297], ["H", "2i", 0.1869, 0.2193, 0.9209], ["H", "2i", 0.2317, 0.0078, 0.5202], ["H", "2i", 0.2849, -0.0543, 0.1673], ["H", "2i", 0.3834, 0.6913, 0.5089], ["H", "2i", 0.4, 0.3451, 0.932], ["H", "2i", 0.4047, 0.1862, 0.4784], ["H", "2i", 0.4812, 0.0945, 0.1698], ["O", "2i", 0.1468, 0.1448, 0.7018], ["O", "2i", 0.3198, 0.7458, 0.7472], ["O", "2i", 0.3557, 0.6759, 0.9601], ["N", "2i", 0.3607, 0.5793, 0.2899]], "relaxed_in": "r²SCAN+rVV10", "starting_structure": "a measured one from the Crystallography Open Database"}, "ground_state": {"method": "r²SCAN+rVV10", "program": "our DFT code", "energy_above_hull_meV_per_atom": 226, "magnetic_order": "none"}, "notes_on_the_results": {"notes": ["What a shell has below the lowest energy that is counted, as in the 2s bands of N, O and F, is left out, so its count can be short. That limit may run through a band here, so the marks and centres of H 1s may depend on it.", "The remaining notes are on the crystal's structure and ground state.", "The crystal's relaxation moved far from the starting structure.", "Its volume ends 11% smaller and its cell's b ends 11% shorter than in the measured structure from which it began. The calculation leaves out thermal and zero-point expansion."]}, "run_times": {"this_property": ["Our DFT code, r²SCAN+rVV10 single point with density of states (70 atoms, 48 k-points, 336-point k-mesh for the density of states): 2.1 min on 16 vCPUs (AMD EPYC)."]}}